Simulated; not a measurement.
{"formula": "Ba3LaTi2O9", "space_group": "P-3m1", "property": "Bader charges", "method": {"name": "r²SCAN, with Bader's analysis of the density", "program": "our DFT code", "known_error": "In our tests on over 100 crystals, our DFT code's and VASP's mean charges of an element differed by 0.01 e in the median, and by about 0.3 e at most, in perchlorates, where our DFT code's match a calculation with all the electrons."}, "notes": ["A Bader charge is not an oxidation state: in a salt it's usually smaller, and in an alloy it also counts how the atoms share the space.", "Our own script averages the atoms' charges, and gives any maximum of the density on a bond between two like atoms of a non-metal or metalloid to those atoms.", "Electrons between the atoms, as in an electride, count as an atom's unless the density has a maximum there.", "The remaining notes are on the crystal's structure and ground state.", "r²SCAN can give a metal moments that are too large, or that the real one lacks, and can choose the wrong order."], "caution": "The crystal's structure or ground state is in some doubt; see the notes after the results.", "values": {"mean_charges_e": {"Ba": 1.58, "La": 2.09, "Ti": 2.31, "O": -1.27}, "mean_basin_volumes_Å3": {"Ba": 23.1, "La": 17.5, "Ti": 7.0, "O": 14.0}}, "structure": {"cell": {"a": 5.895, "c": 7.529}, "sites": [["Ba", "1a", 0, 0, 0], ["Ba", "2d", "1/3", "2/3", 0.293], ["La", "1b", 0, 0, 0.5], ["Ti", "2d", "1/3", "2/3", 0.83], ["O", "3e", 0.5, 0, 0], ["O", "6i", 0.1777, 0.8223, 0.6993]], "relaxed_in": "r²SCAN", "starting_structure": "a calculated one from the Alexandria database"}, "ground_state": {"method": "r²SCAN", "program": "our DFT code", "energy_above_hull_meV_per_atom": 94, "magnetic_order": "ferromagnetic", "kind_of_order_is_decided_in_this_method": false}, "notes_on_the_results": {"notes": ["The remaining notes are on the crystal's structure and ground state.", "The magnetic order is undecided, since the lowest states are too close to rank with confidence.", "The ground state's Fermi level lies about 0.2 eV below a gap of about 3.0 eV, with 1 hole between them for every 15 atoms. The crystal's carriers and moments are those of holes in its anions' p bands. A functional without exact exchange spreads such holes too far, and so can a hybrid on the same symmetric structure. A real crystal would probably trap them, on single anions or in bonds between two, and not be a magnetic metal."]}, "run_times": {"this_property": ["Our DFT code, r²SCAN single point with Bader charges (15 atoms, 486 k-points, spin-polarised): 43 s on 16 vCPUs (Intel Xeon)."]}}